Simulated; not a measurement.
{"formula": "YNi4Ag", "space_group": "F-43m", "property": "magnetic moments under pressure", "method": {"name": "r²SCAN, from cells of slightly less and more volume with the shape and atoms relaxed, at 0 K", "program": "dft", "known_error": "In our tests of r²SCAN on three strongly magnetic metals, the net moment's fall with pressure was within 12% of the measured one in two of them, but three times too small in YFe₂, and in 29 crystals whose d ln m/d ln V was 1 or more, another meta-GGA found no magnetic order in half, and typically differed by a factor of two in the rest."}, "caution": "The crystal's structure or ground state is in some doubt; see the notes after the results.", "structure": {"cell": {"a": 6.927}, "sites": [["Y", "4a", 0, 0, 0], ["Ni", "16e", 0.6242, 0.6242, 0.6242], ["Ag", "4c", 0.25, 0.25, 0.25]], "relaxed_in": "r²SCAN", "starting_structure": "a calculated one from the Open Quantum Materials Database"}, "values": {"log_moment_slope_with_log_volume": 1.5, "hydrostatic_bulk_modulus_GPa": 149}, "ground_state": {"method": "r²SCAN", "program": "dft", "energy_above_hull_meV_per_atom": 27, "magnetic_order": "ferromagnetic"}, "notes_on_the_results": {"notes": ["With 2% less and more volume (steps of 0.02 in ln V), and the shape and atoms relaxed, in the same magnetic order, the pressure changes by +3.12 and −2.84 GPa, which is a bulk modulus of 149 GPa.", "The integral of the spin density's size, which is 0.33 μB per atom, changes by −3.07% when squeezed and by +2.92% when stretched, so d ln m/d ln V is 1.50. The net moment changes by −0.027 and +0.025 μB per formula unit.", "The remaining notes are on the crystal's structure and ground state.", "DFT often gives a metal weak moments that the real one lacks, so this one's may not be real."]}, "run_times": {"this_property": ["r²SCAN relaxation in a fixed cell, 3 runs (6 atoms, 10×10×10 k-mesh, spin-polarised): from 10 s to 12 s (both of those: 3 steps) on 16 vCPUs (AMD EPYC), summing to 33 s."]}}